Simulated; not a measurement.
{"formula": "Tl2ReF7", "space_group": "C2/c", "property": "band gap", "method": {"name": "HSE06, without phonons or spin–orbit coupling", "program": "dft", "known_error": "In our one test on a magnet of a 4d or 5d metal HSE06's gap was about 2 eV wider than the measured one, and in 44 magnetic insulators of 3d metals it missed by 0.7 eV on average."}, "notes": ["The least direct gap is taken within one spin.", "Excitations within a partly filled d shell can absorb light far below this gap.", "Spin–orbit coupling, which is left out, may change this gap.", "The remaining notes are on the crystal's structure and ground state.", "The magnetic orders were compared without spin–orbit coupling, which is strong on Re, and can change which is lowest.", "r²SCAN can choose the wrong magnetic order, or give one to a crystal that really has none."], "caution": "The crystal's structure or ground state is in some doubt; see the notes after the results.", "values": {"band_gap_eV": 3.38, "gap_type": "between opposite spins", "valence_top_at": "Γ", "conduction_bottom_at": "Γ", "least_direct_gap_eV": 4.01, "least_direct_gap_at": "Γ", "band_gap_with_spin_orbit_eV": null}, "structure": {"cell": {"a": 14.302, "b": 6.365, "c": 10.134, "beta": 134.69}, "sites": [["Tl", "8f", 0.1613, 0.1939, 0.2428], ["Re", "4e", 0, 0.711, 0.25], ["F", "4e", 0, 0.4048, 0.25], ["F", "8f", 0.079, 0.0386, 0.9097], ["F", "8f", 0.0882, 0.3006, 0.6669], ["F", "8f", 0.1628, 0.378, 0.9931]], "relaxed_in": "r²SCAN", "starting_structure": "a calculated one from the Alexandria database"}, "ground_state": {"method": "r²SCAN", "program": "dft", "energy_above_hull_meV_per_atom": 3, "band_gap_eV": 1.98, "band_gap_with_spin_orbit_eV": 1.74, "magnetic_order": "ferromagnetic", "kind_of_order_is_decided_in_this_method": false}, "notes_on_the_results": {"notes": ["The valence top is in the majority spin, and the conduction bottom in the other.", "HSE06 with spin–orbit coupling isn't set up here for magnets. The change that the coupling makes in r²SCAN would leave a gap of 3.14 eV, but what it does to this partly filled shell there needn't hold in HSE06.", "The remaining notes are on the crystal's structure and ground state.", "The magnetic order is undecided, since the lowest states are too close to rank with confidence.", "The gap depends on the order: in r²SCAN and on the same k-points, another state, with opposed spins and no net moment, has a gap that is 0.08 eV wider."]}, "run_times": {"this_property": ["HSE06 single point with band energies (20 atoms, 24 k-points, bands at 4 k-points, spin-polarised): 80 s on 16 vCPUs (Intel Xeon)."]}}